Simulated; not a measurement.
{"formula": "EuIrGe2", "space_group": "Cmcm", "property": "Raman spectrum", "method": {"name": "harmonic modes at Γ, from force constants by displacements in r²SCAN", "program": "The DFT code, with our own scripts for the modes and their symmetries", "known_error": "In our tests on 8 metals, half of 23 measured Raman lines were met within 2.1%, but three were 13 to 15% off."}, "notes": ["Only a few kinds of bond are examined in naming a mode's motion, so it may also stretch others.", "The lines' areas aren't calculated.", "The magnetic order has less symmetry than the atoms, and the modes are averaged over its domains, so any splitting that it causes is left out.", "Scattering by magnons is left out.", "The k-points can move a metal's low modes far: in our tests a denser mesh raised one by half in one metal, and made a large imaginary one real in another.", "The values leave out spin–orbit coupling.", "The remaining notes are on the crystal's structure and ground state.", "r²SCAN puts Eu's filled 4f levels too high, which narrows the gap of a compound of divalent Eu or closes it, and its volume can be 5% too small. It also binds trivalent Eu too weakly, by about 0.6 eV for each Eu atom beyond its usual error, in our test against measurement.", "r²SCAN can choose the wrong magnetic order in a metal."], "caution": "Some of these results are doubtful; see the notes after them.", "values": {"lines_allowed_by_symmetry": 12, "strongest_line_cm-1": null, "strongest_line_percent_of_area": null, "strongest_line_efficiency_1e-9_per_cm_per_sr": null, "total_efficiency_1e-9_per_cm_per_sr": null, "lines": [{"frequency_cm-1": 43, "symmetry": "B1g", "kinetic_energy_and_motion": "Ge 67%, Eu 32%"}, {"frequency_cm-1": 69, "symmetry": "B1g", "kinetic_energy_and_motion": "Ir 77%, Ge 20%"}, {"frequency_cm-1": 80, "symmetry": "B3g", "kinetic_energy_and_motion": "Eu 88%"}, {"frequency_cm-1": 87, "symmetry": "B3g", "kinetic_energy_and_motion": "Ir 70%, Ge 20%"}, {"frequency_cm-1": 90, "symmetry": "Ag", "kinetic_energy_and_motion": "Eu 99%"}, {"frequency_cm-1": 103, "symmetry": "B1g", "kinetic_energy_and_motion": "Eu 64%, Ge 35%"}, {"frequency_cm-1": 138, "symmetry": "Ag", "kinetic_energy_and_motion": "Ir 79%, Ge 20%"}, {"frequency_cm-1": 161, "symmetry": "Ag", "kinetic_energy_and_motion": "Ge 96%; stretches Ir–Ge"}, {"frequency_cm-1": 194, "symmetry": "B3g", "kinetic_energy_and_motion": "Ge 98%"}, {"frequency_cm-1": 228, "symmetry": "B1g", "kinetic_energy_and_motion": "Ge 78%, Ir 21%; stretches Ir–Ge"}, {"frequency_cm-1": 242, "symmetry": "B3g", "kinetic_energy_and_motion": "Ge 79%, Ir 20%; stretches Ir–Ge"}, {"frequency_cm-1": 253, "symmetry": "Ag", "kinetic_energy_and_motion": "Ge 84%, Ir 16%; stretches Ir–Ge"}], "optical_modes_by_where_symmetry_allows_them": {"Raman": "4Ag + 4B1g + 4B3g", "infrared": "3B1u + 3B2u + 3B3u"}}, "structure": {"cell": {"a": 4.43, "b": 17.299, "c": 4.281}, "sites": [["Eu", "4c", 0, 0.1068, 0.25], ["Ir", "4c", 0, 0.3199, 0.25], ["Ge", "4c", 0, 0.4588, 0.25], ["Ge", "4c", 0, 0.7518, 0.25]], "relaxed_in": "r²SCAN", "starting_structure": "a calculated one from the Materials Project"}, "ground_state": {"method": "r²SCAN", "program": "dft", "energy_above_hull_meV_per_atom": 0, "magnetic_order": "antiferromagnetic"}, "notes_on_the_results": {"notes": ["In r²SCAN the crystal has no gap, so any laser would be in resonance.", "A separate calculation of its harmonic spectrum, by frozen waves, found no imaginary mode at its own wavevectors."]}, "run_times": {"this_property": ["r²SCAN finite-difference Γ-point phonons with their ground state (16 atoms, 294 k-points, spin-polarised): 2.4 h on 16 vCPUs (Intel Xeon)."]}}